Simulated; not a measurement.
{"formula": "LiGaTe2", "space_group": "I-42d", "property": "relaxed structure and ground state", "method": {"name": "PBE+D3", "program": "dft", "in_general": "The crystal is relaxed with density functional theory in a plane-wave PAW code, using PBE+D3, with spin. That is PBE, a GGA functional, with the D3(BJ) correction for dispersion forces. DFT starts from a learned potential's guess (PET-MAD or PET-OMat) where that lies near the starting structure, and from the starting structure too where the guess goes far. A few collinear magnetic orders are tried wherever a moment survives, and the relaxation keeps the starting symmetry unless such an order lowers it. All this is at 0 K, for perfectly ordered crystals, without zero-point energy, spin–orbit coupling or a Hubbard U.", "caveats": ["Spin–orbit coupling, which is left out, may narrow this gap. In our tests on 257 tellurides, pooled over methods from PBE and r²SCAN to hybrids and G₀W₀, it took 0.2 eV off the gap in the median, and up to 0.6."]}, "structure": {"cell": {"a": 6.259, "c": 11.809}, "sites": [["Li", "4a", 0, 0, 0], ["Ga", "4b", 0, 0, 0.5], ["Te", "8d", 0.2577, 0.25, 0.125]], "relaxed_in": "PBE+D3", "starting_structure": "a calculated one from the Materials Project", "before_relaxation": {"space_group": "I-42d", "cell": {"a": 6.357, "c": 11.859}, "sites": [["Li", "4a", 0, 0, 0], ["Ga", "4b", 0, 0, 0.5], ["Te", "8d", 0.2661, 0.25, 0.125]]}}, "values": {"volume_Å3_per_atom": 28.92, "density_g_per_cm3": 4.76, "formation_energy_eV_per_atom": -0.585, "band_gap_eV": 1.66, "least_direct_gap_eV": 1.79, "magnetic_order": "none"}, "notes_on_the_results": {"notes": ["Relaxed LiGaTe₂: space group I-42d, 8 atoms in the primitive cell, 28.92 Å³ per atom, 4.76 g/cm³", "Neighbours: Li has 4 Te at 2.69 Å [LiTe₄ tetrahedron]. Ga has 4 Te at 2.63 Å [GaTe₄ tetrahedron]. Te has 2 Ga at 2.63 Å and 2 Li at 2.69 Å.", "Formation energy: −0.585 eV per atom, from bcc Li (space group Im-3m), α-Ga (space group Cmce) and trigonal Te (space group P3_121).", "Magnetism: no moments survive from a start with parallel spins.", "Band gap (PBE+D3): 1.66 eV, indirect, from Γ to the zone-boundary point k = (0, 0, 1). The least direct gap is 1.79 eV, at Γ. Spin–orbit coupling, which is left out, may narrow this gap. In our tests on 257 tellurides, pooled over methods from PBE and r²SCAN to hybrids and G₀W₀, it took 0.2 eV off the gap in the median, and up to 0.6. Here k is in the reciprocal axes of the conventional cell."]}, "run_times": {"this_calculation": ["PBE+D3 single point, 2 runs (8 atoms): 7 s (36 k-points, spin-polarised) and 8 s (200 k-points) on 4 vCPUs (AMD EPYC).", "PBE+D3 relaxation (8 atoms, 36 k-points, 6 steps): 10 s on 4 vCPUs (AMD EPYC).", "PBE+D3 single point with band energies, 2 runs (8 atoms, 36 k-points): 7 s (bands at 27 k-points) and 10 s (bands at 49 k-points) on 4 vCPUs (AMD EPYC).", "s-dftd3, D3 dispersion energies at several volumes (8 atoms): 1 s on 4 vCPUs (Intel Xeon).", "Together these used 2.9 vCPU-minutes."]}}